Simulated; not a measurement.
{"formula": "RbAlMo2O8", "space_group": "P-3m1", "property": "electric field gradients and quadrupole couplings", "method": {"name": "r²SCAN", "program": "dft", "known_error": "In our tests on 74 crystals, 83 quadrupole couplings of various elements lay typically 10% from the measured ones, and within 25% four times in five, though small ones can be far off."}, "notes": ["The gradients are for atoms at rest. Vzz is the tensor's principal value of largest size. A coupling is the size of eQVzz/h, for the isotope's tabulated quadrupole moment Q (Stone, IAEA, INDC(NDS)-0833, 2021). A site's number counts its element's sites in the structure's order.", "The remaining notes are on the crystal's structure and ground state.", "In a wide-gap oxide of Ti, V, Nb, Ta, Mo or W, the gap in r²SCAN is typically 0 to 15% below the measured edge of absorption, by our tests."], "values": {"sites": {"Rb": {"Vzz_1e21_V_per_m2": -3.87, "asymmetry": 0.0, "isotope": "87Rb", "quadrupole_coupling_size_MHz": 12.5, "highest_NQR_line_MHz": 6.25}, "Al": {"Vzz_1e21_V_per_m2": -0.07, "asymmetry": 0.0, "Vzz_axis": "along c", "isotope": "27Al", "quadrupole_coupling_size_MHz": 0.247, "highest_NQR_line_MHz": 0.074}, "Mo": {"Vzz_1e21_V_per_m2": 2.81, "asymmetry": 0.0, "isotope": "95Mo", "quadrupole_coupling_size_MHz": 1.5, "highest_NQR_line_MHz": 0.449}, "O1": {"Vzz_1e21_V_per_m2": 1.17, "asymmetry": 0.0, "isotope": "17O", "quadrupole_coupling_size_MHz": 0.726, "highest_NQR_line_MHz": 0.218}, "O2": {"Vzz_1e21_V_per_m2": 4.01, "asymmetry": 0.37, "isotope": "17O", "quadrupole_coupling_size_MHz": 2.48, "highest_NQR_line_MHz": 0.726}}}, "structure": {"cell": {"a": 5.567, "c": 7.469}, "sites": [["Rb", "1a", 0, 0, 0], ["Al", "1b", 0, 0, 0.5], ["Mo", "2d", "1/3", "2/3", 0.2776], ["O", "2d", "1/3", "2/3", 0.047], ["O", "6i", 0.1581, 0.8419, 0.3511]], "relaxed_in": "r²SCAN", "starting_structure": "a calculated one from the Materials Project"}, "ground_state": {"method": "r²SCAN", "program": "dft", "energy_above_hull_meV_per_atom": 0, "magnetic_order": "none"}, "notes_on_the_results": {"notes": ["By Löwdin's projections, Al's p orbital along the axis of Vzz holds 0.45 electrons, and the two across it 0.42 each on average. These counts move charge from anions to cations, so they compare only between sites with like neighbours, and to about 0.03 electron. In our tests an imbalance of under 0.2 electron followed the gradient poorly."]}, "run_times": {"this_property": ["r²SCAN single point with electric field gradients (12 atoms, 240 k-points): 17 s on 4 vCPUs (Intel Xeon).", "r²SCAN single point (12 atoms, 240 k-points): 22 s on 4 vCPUs (Intel Xeon).", "Together these used 2.6 vCPU-minutes."]}}